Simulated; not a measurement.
{"formula": "Re3Tc", "space_group": "P6_3/mmc", "property": "Bader charges", "method": {"name": "r²SCAN, with Bader's analysis of the density", "program": "our DFT code", "known_error": "In our tests on over 100 crystals, our DFT code's and VASP's mean charges of an element differed by 0.01 e in the median, and by about 0.3 e at most, in perchlorates, where our DFT code's match a calculation with all the electrons."}, "notes": ["A Bader charge is not an oxidation state: in a salt it's usually smaller, and in an alloy it also counts how the atoms share the space.", "Our own script averages the atoms' charges, and gives any maximum of the density on a bond between two like atoms of a non-metal or metalloid to those atoms.", "Electrons between the atoms, as in an electride, count as an atom's unless the density has a maximum there.", "The values leave out spin–orbit coupling."], "values": {"mean_charges_e": {"Re": -0.03, "Tc": 0.09}, "mean_basin_volumes_Å3": {"Re": 14.9, "Tc": 13.6}}, "structure": {"cell": {"a": 5.505, "c": 4.445}, "sites": [["Re", "6h", 0.8337, 0.6674, 0.25], ["Tc", "2c", "1/3", "2/3", 0.25]], "relaxed_in": "r²SCAN", "starting_structure": "a calculated one from the Materials Project"}, "ground_state": {"method": "r²SCAN", "program": "our DFT code", "energy_above_hull_meV_per_atom": 5, "magnetic_order": "none"}, "run_times": {"this_property": ["Our DFT code, r²SCAN single point with Bader charges (8 atoms, 891 k-points): 26 s on 4 vCPUs (Intel Xeon)."]}}